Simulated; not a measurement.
{"formula": "CdF2", "space_group": "Fm-3m", "property": "the elastic constants, and the bulk, shear and Young's moduli", "method": {"name": "small strains, starting from the crystal as relaxed in revTPSS", "program": "VASP 6.6.1", "run_in": "revTPSS", "as_run": ["VASP strained the relaxed crystal, in revTPSS."], "in_general": "The cell is strained slightly along each independent direction, its atoms are relaxed, and the elastic constants are read from the stresses, in the ground state's own method and magnetic order. The moduli are Hill's means for a dense polycrystal at 0 K. They say how a perfect crystal gives at first, and nothing of when it yields or breaks. Our DFT code, VASP or ABINIT gives the forces and stresses, and our own scripts fit the constants to them. Outside our DFT code they also relax the atoms, and they correct VASP's stress for its cutoff."}, "notes": ["VASP strained the relaxed crystal, in revTPSS."], "values": {"bulk_modulus_in_GPa": 102, "shear_modulus_in_GPa": 32, "Young's_modulus_in_GPa": 87}, "structure": {"cell": {"a": 5.419}, "sites": [["Cd", "4a", 0, 0, 0], ["F", "8c", 0.25, 0.25, 0.25]], "relaxed_in": "revTPSS", "starting_structure": "a measured one from the Crystallography Open Database"}, "notes_on_the_results": {"notes": ["Elastic constants in GPa (atoms relaxed under strains of about 1%): C₁₁ = 175, C₁₂ = 65.8, C₄₄ = 22.0.", "A polycrystal, by Hill's mean: bulk modulus 102 GPa, shear modulus 32.0 GPa, Young's modulus 86.9 GPa, Poisson's ratio 0.36."]}, "run_times": {"this_calculation": ["The learned potential PET-OMat, finite-difference Hessian to precondition DFT's relaxation, 2 runs (3 atoms): 8 to 9 s each on 4 vCPUs (Intel Xeon).", "VASP, revTPSS relaxation in a fixed cell for the elastic constants, 2 runs (3 atoms, 432 k-points, 2 steps): 63 to 67 s each on 4 vCPUs (AMD EPYC).", "Together these used 9.8 vCPU-minutes."]}}